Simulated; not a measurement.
{"formula": "Mg3Si9B36C", "space_group": "R3m", "property": "electronic permittivity and Born charges", "method": {"name": "HSE06 perturbation theory, with the ions held, on the structure from r²SCAN", "program": "dft", "known_error": "In our tests of HSE06 on 19 crystals without moments, the electronic permittivity was typically 2% from the measured one, and at worst 35% too low."}, "notes": ["The indices and the reflectance, at normal incidence, hold well below the gap and above the vibrations, and the polarisability is by Clausius and Mossotti's relation. A single permittivity is a mean over directions, and the single index and the reflectance follow from the mean electronic permittivity. The principal indices are listed lowest first, and the birefringence is their spread.", "Tensors have x along a and y in the plane of a and b, and a Born tensor is that of the atom at its site's listed position, with a row for each direction of the field. An element's sites are numbered in the structure's order.", "The structure's stability wasn't tested in HSE06.", "The remaining notes are on the crystal's structure and ground state.", "The gap in r²SCAN is typically 20 to 30% too narrow, by our tests."], "caution": "Some of these results are doubtful; see the notes after them.", "structure": {"cell": {"a": 10.084, "c": 16.382}, "sites": [["Mg", "9b", 0.1653, 0.8347, 0], ["Si", "3a", 0, 0, 0.1011], ["Si", "3a", 0, 0, 0.2445], ["Si", "3a", 0, 0, 0.6257], ["Si", "9b", 0.132, 0.868, 0.2769], ["Si", "9b", 0.2027, 0.7973, 0.7303], ["B", "9b", 0.0969, 0.9031, 0.5676], ["B", "9b", 0.1482, 0.8518, 0.4004], ["B", "9b", 0.1901, 0.8099, 0.6062], ["B", "9b", 0.2474, 0.7526, 0.4404], ["B", "18c", 0.0034, 0.1765, 0.8694], ["B", "18c", 0.0084, 0.3035, 0.5539], ["B", "18c", 0.0438, 0.3714, 0.4519], ["B", "18c", 0.1557, 0.4876, 0.1384], ["C", "3a", 0, 0, 0.7371]], "relaxed_in": "r²SCAN", "starting_structure": "a calculated one from the Materials Project"}, "values": {"electronic_permittivity": 8.54, "refractive_index": 2.92, "principal_refractive_indices": [2.874, 2.946, 2.946], "birefringence": 0.072, "reflectance_below_the_gap": 0.24, "electronic_polarisability_Å3_per_formula_unit": 82.1, "electronic_permittivity_tensor": [[8.68, 0, 0], [0, 8.68, 0], [0, 0, 8.26]], "born_charges_e": [{"site": "Mg", "mean": 3.13, "tensor": [[3.04, 0.13, -0.06], [0.13, 3.19, 0.04], [-0.15, 0.09, 3.16]]}, {"site": "Si1", "mean": -0.32, "tensor": [[-0.37, 0, 0], [0, -0.37, 0], [0, 0, -0.22]]}, {"site": "Si2", "mean": -0.38, "tensor": [[-0.45, 0, 0], [0, -0.45, 0], [0, 0, -0.24]]}, {"site": "Si3", "mean": 1.57, "tensor": [[1.19, 0, 0], [0, 1.19, 0], [0, 0, 2.32]]}, {"site": "Si4", "mean": 0.45, "tensor": [[0.89, -0.81, 0.38], [-0.81, -0.04, -0.22], [0.33, -0.19, 0.5]]}, {"site": "Si5", "mean": 0.31, "tensor": [[0.69, -0.76, 0.43], [-0.76, -0.19, -0.25], [0.44, -0.25, 0.43]]}, {"site": "B1", "mean": -0.74, "tensor": [[-0.59, -0.31, -0.36], [-0.31, -0.95, 0.21], [-0.16, 0.09, -0.69]]}, {"site": "B2", "mean": -0.49, "tensor": [[-0.83, 0.08, 0.21], [0.08, -0.74, -0.12], [-0.11, 0.06, 0.11]]}, {"site": "B3", "mean": -0.41, "tensor": [[-0.77, 0.06, 0.27], [0.06, -0.7, -0.16], [-0.13, 0.07, 0.24]]}, {"site": "B4", "mean": 0.31, "tensor": [[0.76, -0.6, -0.66], [-0.6, 0.07, 0.38], [-0.32, 0.18, 0.09]]}, {"site": "B5", "mean": -0.3, "tensor": [[0.13, 0.01, 0.09], [-0.2, -0.46, -0.16], [-0.11, -0.1, -0.56]]}, {"site": "B6", "mean": -0.29, "tensor": [[0.09, 0.55, -0.56], [0.34, -0.5, -0.14], [-0.32, -0.19, -0.44]]}, {"site": "B7", "mean": -0.35, "tensor": [[-0.02, -0.52, 0.52], [-0.45, -0.57, -0.15], [0.38, -0.13, -0.46]]}, {"site": "B8", "mean": -0.18, "tensor": [[0.31, 0.03, -0.01], [0.13, -0.41, -0.1], [0.02, -0.1, -0.45]]}, {"site": "C", "mean": -1.84, "tensor": [[-1.81, 0, 0], [0, -1.81, 0], [0, 0, -1.91]]}]}, "ground_state": {"method": "r²SCAN", "program": "dft", "energy_above_hull_meV_per_atom": 0, "magnetic_order": "none"}, "notes_on_the_results": {"notes": ["Where the gap without exact exchange is narrow or closed, as it is here, HSE06's electronic permittivity can be far off."]}, "run_times": {"this_property": ["HSE06 single point (49 atoms, 3×3×3 k-mesh): 1.8 min on 16 vCPUs (Intel Xeon).", "HSE06 DFPT permittivity and Born charges with their ground state (49 atoms, 3×3×3 k-mesh, further k-points of its own for the field's response): 2.2 min on 32 vCPUs (Intel Xeon).", "Together these used 1.7 vCPU-hours."]}}